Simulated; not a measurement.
{"formula": "Ba2HfOS3", "space_group": "Immm", "property": "elastic stiffness", "method": {"name": "r²SCAN, from the stresses under strains of about 1% with the atoms relaxed, at 0 K", "program": "dft", "known_error": "In our tests of r²SCAN on semiconductors and insulators without moments, the bulk modulus was typically 6% from the measured one (167 crystals), and the shear modulus 4%, mostly too high (57)."}, "notes": ["The constants are the independent ones, in Voigt's notation, with x along a and y in the plane of a and b.", "The first three moduli are a polycrystal's, as Hill's means of Reuss's and Voigt's bounds, and they give the sound speeds and the Debye temperature. The hydrostatic bulk modulus is a single crystal's, in the limit of zero pressure. The minimum conductivity is Cahill's estimate of what vibrations alone would carry in the same solid fully disordered, at high temperature, and isn't the crystal's.", "An elastically stable crystal can still have unstable vibrations.", "The values leave out spin–orbit coupling.", "The remaining notes are on the crystal's structure and ground state.", "The gap in r²SCAN is typically 20 to 30% too narrow, by our tests."], "structure": {"cell": {"a": 4.142, "b": 5.037, "c": 16.272}, "sites": [["Ba", "4i", 0, 0, 0.3543], ["Hf", "2a", 0, 0, 0], ["O", "2b", 0, 0.5, 0.5], ["S", "2d", 0.5, 0, 0.5], ["S", "4i", 0, 0, 0.16]], "relaxed_in": "r²SCAN", "starting_structure": "a calculated one from the Alexandria database"}, "values": {"bulk_modulus_GPa": 74.1, "shear_modulus_GPa": 38.8, "young_modulus_GPa": 99.1, "poisson_ratio": 0.28, "elastically_stable": true, "elastic_constants_GPa": {"C11": 181, "C12": 45.0, "C13": 36.1, "C22": 156, "C23": 25.4, "C33": 128, "C44": 31.1, "C55": 16.5, "C66": 50.6}, "density_g_per_cm3": 5.53, "hydrostatic_bulk_modulus_GPa": 72.8, "bulk_modulus_bounds_GPa": [72.8, 75.3], "shear_modulus_bounds_GPa": [34.1, 43.5], "universal_anisotropy_index": 1.4, "bulk_over_shear_modulus": 1.91, "young_moduli_along_x_y_z_GPa": [161, 142, 119], "linear_compressibilities_along_x_y_z_per_TPa": [3.21, 4.52, 5.99], "longitudinal_sound_speed_km_per_s": 4.77, "transverse_sound_speed_km_per_s": 2.65, "mean_sound_speed_km_per_s": 2.95, "debye_temperature_K": 303, "minimum_lattice_thermal_conductivity_W_per_m_K": 0.67}, "ground_state": {"method": "r²SCAN", "program": "dft", "energy_above_hull_meV_per_atom": 53, "magnetic_order": "none"}, "run_times": {"this_property": ["r²SCAN relaxation in a fixed cell for the elastic constants, 6 runs (7 atoms, 144 k-points): from 7 s to 13 s (both of those: 4 steps) on 16 vCPUs (AMD EPYC), summing to 65 s.", "r²SCAN relaxation in a fixed cell for the elastic constants (7 atoms, 144 k-points, 1 step): 15 s on 4 vCPUs (AMD EPYC).", "Together these used 18 vCPU-minutes."]}}